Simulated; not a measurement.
{"formula": "Sc3In", "space_group": "P6_3/mmc", "property": "relaxed structure and ground state", "method": {"name": "PBE", "program": "dft", "in_general": "The crystal is relaxed with density functional theory in a plane-wave PAW code, using PBE, a GGA functional, with spin. DFT starts from a learned potential's guess (PET-MAD or PET-OMat) where that lies near the starting structure, and from the starting structure too where the guess goes far. A few collinear magnetic orders are tried wherever a moment survives, and the relaxation keeps the starting symmetry unless such an order lowers it. All this is at 0 K, for perfectly ordered crystals, without zero-point energy, spin–orbit coupling, a Hubbard U or long-range dispersion forces."}, "caution": "Some of these results are doubtful; see the notes after them.", "values": {"volume_Å3_per_atom": 23.29, "density_g_per_cm3": 4.45, "formation_energy_eV_per_atom": -0.303, "band_gap_eV": 0.0, "magnetic_order": "ferromagnetic", "net_spin_moment_μB_per_formula_unit": 1.43, "largest_atomic_spin_moment_μB": 0.34}, "structure": {"cell": {"a": 6.421, "c": 5.218}, "sites": [["Sc", "6h", 0.8315, 0.663, 0.25], ["In", "2c", "1/3", "2/3", 0.25]], "relaxed_in": "PBE", "starting_structure": "a measured one from the Crystallography Open Database", "before_relaxation": {"space_group": "P6_3/mmc", "cell": {"a": 6.421, "c": 5.183}, "sites": [["Sc", "6h", 0.833, 0.666, 0.25], ["In", "2c", "1/3", "2/3", 0.25]]}}, "measured": ["Measured at an unlisted temperature: a = 6.421 Å and c = 5.183 Å (Compton and Matthias, Acta Crystallographica 15, 94, 1962; COD 2310365). The relaxed volume is 0.7% larger. In the measured cell, the relaxed fractional coordinates put every atom within 0.02 Å of its measured place."], "notes_on_the_results": {"notes": ["Relaxed Sc₃In: space group P6_3/mmc, 8 atoms in the primitive cell, 23.29 Å³ per atom, 4.45 g/cm³", "Neighbours: Sc has 8 Sc (2 at 3.18, 4 at 3.21 and 2 at 3.25 Å) and 4 In (2 at 3.19 and 2 at 3.21 Å) [anticuboctahedron]. In has 12 Sc (6 at 3.19 and 6 at 3.21 Å) [anticuboctahedron].", "Formation energy: −0.303 eV per atom, from hcp Sc (space group P6_3/mmc) and tetragonal In (space group I4/mmm).", "Magnetism: ferromagnetic, with a net moment of 1.43 μB per formula unit (μ₀M = 0.179 T). The moments within atomic spheres, whose radii are about 0.4 of each atom's shortest bond and so grow with it, are Sc 0.34 μB. DFT often gives a metal weak moments that the real one lacks, so these may not be real.", "This is the lowest state found from nine collinear starts. On the structure relaxed from parallel spins, rougher runs with fewer k-points give the states these energies in meV per Sc, by the share of Sc–Sc pairs that are opposed: parallel, 0; half at 3.21 Å and half at 4.52 Å (0.2 μB on Sc), +4.0; 1/3 at 3.21 Å and 1/3 at 4.52 Å, +5.7; none at 3.21 Å and half at 4.52 Å (0.2 μB on only 2/3 of the Sc), +9.4. With each relaxed and with the full k-points, the best other state lies 4.3 meV per Sc higher. The list leaves out the state without moments, which lies at +19.2.", "Band gap (PBE): none, so it is a metal. The density of states at the Fermi level, averaged over about 0.1 eV, is 1.18 per eV per atom. Its spin polarisation is 46%, in favour of the majority spin."]}, "run_times": {"this_calculation": ["PBE single point, 11 runs: from 5 s (8 atoms, 252 k-points, light settings) to 29 s (16 atoms, 126 k-points, spin-polarised, light settings) on 4 vCPUs (AMD EPYC), summing to 2.7 min.", "PBE single point (16 atoms, 320 k-points, spin-polarised): 10 s on 16 vCPUs (AMD EPYC).", "PBE relaxation (8 atoms, 252 k-points, spin-polarised, 4 steps): 15 s on 4 vCPUs (AMD EPYC).", "PBE relaxation (16 atoms, 320 k-points, spin-polarised, 4 steps): 15 s on 16 vCPUs (AMD EPYC).", "PBE single point (8 atoms, 252 k-points, spin-polarised, light settings): 14 s on 4 vCPUs (AMD EPYC).", "PBE single point with band energies (8 atoms, 640 k-points, bands at 116 k-points, spin-polarised): 46 s on 16 vCPUs (Intel Xeon).", "Together these used 32 vCPU-minutes."]}}